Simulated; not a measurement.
{"formula": "RbB3O5", "space_group": "P2_12_12_1", "property": "Bader charges", "method": {"name": "r²SCAN, with Bader's analysis of the density", "program": "our DFT code", "known_error": "In our tests on over 100 crystals, our DFT code's and VASP's mean charges of an element differed by 0.01 e in the median, and by about 0.3 e at most, in perchlorates, where our DFT code's match a calculation with all the electrons."}, "notes": ["A Bader charge is not an oxidation state: in a salt it's usually smaller, and in an alloy it also counts how the atoms share the space.", "Our own script averages the atoms' charges, and gives any maximum of the density on a bond between two like atoms of a non-metal or metalloid to those atoms.", "The remaining notes are on the crystal's structure and ground state.", "The gap in r²SCAN is typically 20 to 30% too narrow, by our tests."], "structure": {"cell": {"a": 6.226, "b": 8.461, "c": 8.735}, "sites": [["Rb", "4a", 0.134, 0.1566, 0.3964], ["B", "4a", 0.128, 0.21, 0.7974], ["B", "4a", 0.1315, 0.4996, 0.7563], ["B", "4a", 0.2149, 0.3805, 0.0087], ["O", "4a", 0.0909, 0.061, 0.7435], ["O", "4a", 0.1292, 0.3357, 0.6997], ["O", "4a", 0.1736, 0.2298, 0.9515], ["O", "4a", 0.2175, 0.5072, 0.9131], ["O", "4a", 0.2359, 0.3946, 0.1628]], "relaxed_in": "r²SCAN", "starting_structure": "a measured one from the Crystallography Open Database"}, "values": {"mean_charges_e": {"Rb": 0.9, "B": 2.43, "O": -1.64}, "mean_basin_volumes_Å3": {"Rb": 26.8, "B": 1.4, "O": 16.2}}, "ground_state": {"method": "r²SCAN", "program": "our DFT code", "energy_above_hull_meV_per_atom": 1, "magnetic_order": "none"}, "notes_on_the_results": {"notes": ["The basins leave out 2% of the cell, where the density is under 0.001 electrons per bohr³."]}, "run_times": {"this_property": ["Our DFT code, r²SCAN single point with Bader charges (36 atoms, 90 k-points): 24 s on 16 vCPUs (AMD EPYC)."]}}